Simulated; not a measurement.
{"formula": "CoPt4", "space_group": "I4/mmm", "property": "relaxed structure and formation energy", "method": {"name": "r²SCAN", "program": "dft", "known_error": "On magnetic metals in our tests, it missed measured formation enthalpies by 0.08 eV per atom and volumes by 2% on average. Its competing phases and elements may have used one too. Put on one zero, their energies agreed within 0.13 meV per atom in nine of ten, but about one magnetic run in fifty ended in another state."}, "notes": ["A learned potential took the relaxation's first steps, and DFT finished it. No distortion of lower symmetry was looked for, except any that an order of spins or orbitals brings, so the crystal may be unstable against one.", "The values with spin–orbit coupling rest on a further run, with no atom moved and the spins started along c. All the others leave it out.", "The hull is built from a list of measured and predicted phases of these elements, in the same method. Most of those were relaxed by a learned potential and then loosely by DFT, which in a few left the potential's cell as it was.", "In our tests the cohesive energies of 22 transition metals missed by 0.4 eV per atom on average, and a compound carries its elements' errors in proportion.", "The states at the Fermi level are averaged over about 0.1 eV.", "A label such as Pt1 counts that element's sites, in the structure's order.", "The formation energy is relative to ferromagnetic fcc Co (lower in r²SCAN than its usual form) and fcc Pt.", "Our list of phases has no other structure of this formula, so none was compared.", "r²SCAN puts the magnetic metals Cr, Fe and Co too low in energy beside many of their compounds, so one that has been made can seem unstable, most of all where that element is among its competing phases. In our tests, the formation energies of CoSb, Co₂P, Zr₂Co, HfCo₂, FeGe, FeSi and Cr₃Si lay about 0.1 to 0.2 eV per atom above measured ones, but those of Pt's alloys with Cr or Fe (CrPt₃, FePt, FePt₃ and Fe₃Pt) lay about as far below.", "r²SCAN can give a metal moments that are too large, or that the real one lacks, and can choose the wrong order."], "values": {"formation_energy_eV_per_atom": -0.083, "energy_above_hull_meV_per_atom": 31, "cohesive_energy_eV_per_atom": 5.57, "band_gap_eV": 0.0, "states_at_fermi_level_per_eV_per_atom": 1.04, "unenhanced_sommerfeld_coefficient_mJ_per_K2_per_mol_of_atoms": 2.45, "density_g_per_cm3": 19.18, "volume_Å3_per_atom": 14.53, "magnetic_order": "ferromagnetic", "kind_of_order_is_decided_in_this_method": true, "net_moment_μB_per_formula_unit": 3.36, "formation_energy_with_spin_orbit_eV_per_atom": -0.075, "band_gap_with_spin_orbit_eV": 0.0, "states_at_fermi_level_with_spin_orbit_per_eV_per_atom": 0.95, "dimensions_of_bonding": 3, "is_polar": false, "nearest_neighbours_Å": {"Co–Pt": 2.63, "Pt–Pt": 2.73}, "neighbours": {"Co": "8 Pt at 2.63 Å and 4 Co at 2.73 Å [cuboctahedron]", "Pt1": "12 Pt (4 at 2.73, 4 at 2.81 and 4 at 2.83 Å) [cuboctahedron]", "Pt2": "4 Co at 2.63 Å and 8 Pt (4 at 2.73 and 4 at 2.83 Å) [cuboctahedron]"}, "lowest_mixture_of_other_formulas": [{"formula": "Co2Pt7", "space_group": "Fmmm", "share_of_atoms": 0.8, "formation_energy_eV_per_atom": -0.123, "structure_is_by_analogy": true}, {"formula": "CoPt8", "space_group": "I4/mmm", "share_of_atoms": 0.2, "formation_energy_eV_per_atom": -0.078, "structure_is_from": "OQMD"}], "energy_above_that_mixture_meV_per_atom": 31}, "structure": {"cell": {"a": 2.726, "c": 19.554}, "sites": [["Co", "2a", 0, 0, 0], ["Pt", "4e", 0, 0, 0.1976], ["Pt", "4e", 0, 0, 0.4086]], "relaxed_in": "r²SCAN", "before_relaxation": {"source": "a calculated one from the Alexandria database", "space_group": "I4/mmm", "cell": {"a": 2.746, "c": 19.648}, "sites": [["Co", "2a", 0, 0, 0], ["Pt", "4e", 0, 0, 0.1973], ["Pt", "4e", 0, 0, 0.4089]]}}, "notes_on_the_results": {"notes": ["The relaxed crystal is itself among the listed phases, one from Alexandria."]}, "run_times": {"relaxation_and_ground_state": ["The learned potential PET-OMat, first guess at the structure, which DFT may not use (5 atoms): 10 s on 4 vCPUs (AMD EPYC).", "r²SCAN single point, 13 runs: from 5 s (5 atoms, 144 k-points, spin-polarised) to 3.8 min (20 atoms, 400 k-points, spin-polarised, light settings) on 4 vCPUs, summing to 11 min.", "r²SCAN single point, 2 runs (10 atoms, spin-polarised): 16 s (800 k-points) and 37 s (324 k-points, light settings) on 16 vCPUs (Intel Xeon).", "r²SCAN relaxation, 2 runs (5 atoms, spin-polarised): 15 s (512 k-points, 5 steps) and 29 s (1,600 k-points, 4 steps) on 4 vCPUs (Intel Xeon).", "r²SCAN relaxation (10 atoms, 800 k-points, spin-polarised, 4 steps): 12 s on 16 vCPUs (AMD EPYC).", "r²SCAN single point (5 atoms, 675 k-points, spin-polarised, light settings): 16 s on 4 vCPUs (AMD EPYC 9R45).", "r²SCAN single point with band energies (5 atoms, 1,600 k-points, bands at 292 k-points, spin-polarised): 27 s on 4 vCPUs (AMD EPYC 9R45).", "r²SCAN single point with density of states (5 atoms, 288 k-points, 2,304-point k-mesh for the density of states, spin-polarised): 40 s on 4 vCPUs (AMD EPYC).", "r²SCAN+SOC single point with density of states (5 atoms, 288 k-points, 2,304-point k-mesh for the density of states): 3.2 min on 4 vCPUs (Intel Xeon Platinum 8259CL).", "Together these used 85 vCPU-minutes."]}}